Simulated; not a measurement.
{"formula": "MgZnS2", "space_group": "I-42d", "property": "spin–orbit splittings at the band edges", "method": {"name": "r²SCAN with spin–orbit coupling", "program": "dft", "known_error": "In our tests on 11 semiconductors with no atom heavier than tellurium, r²SCAN's split-off energies were typically 5% under the measured ones (in Carrier and Wei, arXiv:cond-mat/0403409), while its gaps are usually too narrow, and its spin splittings have had only one test against measurement (Sakano et al., arXiv:1205.3005)."}, "notes": ["The bands, and so the gap, were made self-consistent with spin–orbit coupling, with no atom moved.", "The remaining notes are on the crystal's structure and ground state.", "The gap in r²SCAN is typically 20 to 30% too narrow, by our tests."], "structure": {"cell": {"a": 5.538, "c": 11.008}, "sites": [["Mg", "4a", 0, 0, 0], ["Zn", "4b", 0, 0, 0.5], ["S", "8d", 0.2652, 0.25, 0.125]], "relaxed_in": "r²SCAN", "starting_structure": "a calculated one from the Alexandria database"}, "values": {"r²SCAN_gap_without_the_coupling_eV": 3.39, "r²SCAN_gap_with_the_coupling_eV": 3.37, "valence_top_at": "Γ", "conduction_bottom_at": "Γ", "valence_split_off_energy_eV": 0.066, "valence_spin_splitting_meV": 0, "valence_spin_splitting_coefficient_α_eV_Å": "under 0.05", "conduction_spin_splitting_meV": 0, "conduction_spin_splitting_coefficient_α_eV_Å": "under 0.05"}, "ground_state": {"method": "r²SCAN", "program": "dft", "energy_above_hull_meV_per_atom": 27, "magnetic_order": "none"}, "notes_on_the_results": {"notes": ["Without the coupling, the valence edge at Γ has three levels within 7.4 meV. With it, the second pair of levels there lies 5.2 meV lower than the first, and the third 68 meV lower. That fits one threefold level which the crystal field has split, with a split-off energy of 66 meV, though the levels' orbitals weren't examined.", "Without the coupling, the conduction edge isn't a threefold level that lies clear of the other bands, so it gets no split-off energy.", "Spins at the valence edge: the band's two branches lie within 1 meV of each other. Near Γ they have no splitting that is linear in k, or one with a coefficient under 0.05 eV Å. The fit gives about 0.009, which is too small to be resolved here.", "Spins at the conduction edge: the band's two branches lie within 1 meV of each other. Near Γ they have no splitting that is linear in k, or one with a coefficient under 0.05 eV Å."]}, "run_times": {"this_property": ["r²SCAN+SOC single point with band energies (8 atoms, 75 k-points, with a search for the band edges over many further k-points): 14 s on 16 vCPUs (AMD EPYC)."]}}